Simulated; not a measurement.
{"formula": "Fr2AsBr5", "space_group": "I4mm", "property": "spin–orbit splittings at the band edges", "method": {"name": "r²SCAN with spin–orbit coupling", "program": "dft", "known_error": "In our tests on 11 semiconductors with no atom heavier than tellurium, r²SCAN's split-off energies were typically 5% under the measured ones (in Carrier and Wei, arXiv:cond-mat/0403409), while its gaps are usually too narrow, and its spin splittings have had only one test against measurement (Sakano et al., arXiv:1205.3005)."}, "notes": ["The bands, and so the gap, were made self-consistent with spin–orbit coupling, with no atom moved.", "Coordinates of k are in the reciprocal axes of the conventional cell.", "The remaining notes are on the crystal's structure and ground state.", "Nearly all the compounds of Fr from which the hull is built are copies of like elements' compounds, so a missing competing phase is likelier than usual.", "The gap of a halide in r²SCAN+rVV10 is typically 25 to 35% too narrow, by our tests."], "structure": {"cell": {"a": 7.994, "c": 9.939}, "sites": [["Fr", "4b", 0, 0.5, 0], ["As", "2a", 0, 0, 0.2336], ["Br", "2a", 0, 0, 0.9948], ["Br", "8c", 0.2353, 0.2353, 0.25]], "relaxed_in": "r²SCAN+rVV10", "starting_structure": "a guess, made by putting other elements into another crystal's structure, with its cell estimated from like compounds, by learned potentials and a fit to DFT's volumes"}, "values": {"r²SCAN_gap_without_the_coupling_eV": 2.81, "r²SCAN_gap_with_the_coupling_eV": 2.78, "valence_top_at": "zone-boundary point k = (0.5, 0.5, 0.5)", "conduction_bottom_at": "near k = (0.49, 0, 0.47)", "valence_spin_splitting_meV": 0, "conduction_spin_splitting_meV": 5, "conduction_spin_splitting_coefficient_α_eV_Å": 0.12}, "ground_state": {"method": "r²SCAN+rVV10", "program": "dft", "energy_above_hull_meV_per_atom": 43, "magnetic_order": "none"}, "notes_on_the_results": {"notes": ["Without the coupling, neither edge is a threefold level that lies clear of the other bands, so no split-off energy is given.", "Spins at the valence edge: the band's two branches lie within 1 meV of each other. The edge is a valley away from the k-points at which time reversal makes them meet, so it has no linear coefficient. Of such points the band comes nearest to the edge at the zone-boundary point k = (0.5, 0.5, 0), 3.6 meV lower, near which its branches part by 2αk, with α of 0.13 eV Å along [1 −1 0], 0.10 along [1 1 0], and next to nothing at right angles to both.", "Spins at the conduction edge: the band's two branches lie 4.9 meV apart. The edge lies 0.021 Å⁻¹ from the zone-boundary point k = (0.5, 0, 0.5), where time reversal makes them meet, and 1.3 meV lower than the band there. Near that point they part by 2αk, with a linear coefficient α of 0.12 eV Å roughly along [0 0 1] and next to nothing across it. The spins keep mostly to one axis, along [0 1 0]. Their component along it makes up 99% of their squared length, with each direction of k weighted by its splitting squared. The points that are equivalent to it, or nearly, have other axes, and over them all the share is 50%. Rashba's pattern makes up 54% of the spins' squared length, with the same weights."]}, "run_times": {"this_property": ["r²SCAN single point, 2 runs (8 atoms): 9 s (3×3×3 k-mesh) and 14 s (5×5×5 k-mesh) on 4 vCPUs (Intel Xeon).", "r²SCAN single point with band energies, 2 runs (8 atoms, 3×3×3 k-mesh): 14 s (bands at 28 k-points) and 26 s (bands at 39 k-points) on 4 vCPUs.", "r²SCAN+SOC single point with band energies (8 atoms, 3×3×3 k-mesh, with a search for the band edges over many further k-points): 2.0 min on 16 vCPUs (Intel Xeon).", "Together these used 36 vCPU-minutes."]}}